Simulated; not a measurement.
{"formula": "Sr2Cu(PO4)2", "space_group": "C2/m", "property": "magnetic ordering temperature, exchange couplings and magnons", "method": {"name": "r²SCAN fit to collinear orders' energies, with a classical Monte Carlo", "program": "The DFT code and UppASD 6.0.2", "known_error": "On insulators in our tests, it came within a quarter of the measured ordering temperature for 8 of 17, and was mostly too high."}, "notes": ["The couplings are from the energies of collinear orders, with the relaxed crystal held. 10 runs were made, in cells of up to 26 atoms. The k-meshes have 30 to 36 points.", "The Curie–Weiss temperature is much rougher than an ordering temperature, and can have the wrong sign where couplings compete.", "With the same couplings, quantum spins S would have mean-field and Curie–Weiss temperatures (S + 1)/S times as large as these classical ones.", "The remaining notes are on the crystal's structure and ground state.", "r²SCAN can choose the wrong magnetic order, or give one to a crystal that really has none."], "caution": "Some of these results are doubtful; see the notes after them.", "values": {"neel_temperature_K": null}, "structure": {"cell": {"a": 11.536, "b": 5.081, "c": 6.579, "beta": 106.51}, "sites": [["Sr", "4i", 0.3286, 0, 0.2837], ["Cu", "2a", 0, 0, 0], ["P", "4i", 0.3576, 0, 0.7913], ["O", "4i", 0.2289, 0, 0.6401], ["O", "4i", 0.451, 0, 0.6695], ["O", "8j", 0.1301, 0.2546, 0.0612]], "relaxed_in": "r²SCAN", "starting_structure": "a calculated one from the Materials Project"}, "measured": ["The measured Néel temperature is 0.085 K (quoted by Salunke et al., arXiv:0709.2228, 2007)."], "ground_state": {"method": "r²SCAN", "program": "dft", "energy_above_hull_meV_per_atom": 0, "magnetic_order": "antiferromagnetic"}, "notes_on_the_results": {"notes": ["This fit gave KCuF₃ five times its measured temperature, so with spins on Cu none of the figures below is given as a value.", "They are fitted to E = −Σ J e·e over pairs of unit vectors, so a positive J favours parallel spins. There are 5 couplings, out to 8.3 Å, which take in those of longer bonds. They have as many terms as there are energies, so nothing tests the fit. The spins are Cu 1.0 μB, by the orders' net moments.", "The chief couplings in meV, each with the first atom's number of such neighbours and how their spins lie: Cu–Cu −7.94 (2 at 5.08 Å, opposed), −0.08 (4 at 6.30 Å, half opposed), 0.00 (2 at 6.58 Å, parallel), 0.00 (4 at 7.84 Å, half opposed), 0.00 (4 at 8.31 Å, opposed).", "All of one atom's couplings add up to: Cu +15.9 meV. In such a sum each counts as positive where it favours this order. In the model, parallel spins lie 16 meV per spin above this order, with the structure held.", "In the model this order is stable against every small turn, so no spiral, canting or other order lies lower.", "In a classical Monte Carlo (UppASD) it orders at 2.0 K, against 61 K in mean field. Its couplings of over a twentieth of the strongest join the spins only into chains. The Monte Carlo's figure then rests on what little holds the order together, and on the shape of the sample that was simulated, so it isn't given as a value. Whether and where the real crystal orders would also depend on quantum fluctuations and on the anisotropy, which is left out. The Curie–Weiss temperature is −63 K.", "Magnons, by UppASD's linear spin-wave theory without anisotropy: their band is 32 meV wide, and long waves travel at 25 km/s in the fastest direction. The long waves' speed in the slowest direction couldn't be settled.", "The remaining notes are on the crystal's structure and ground state.", "Without a U, the gap in r²SCAN of a compound with moments on an open d shell can be several times too narrow."]}, "run_times": {"this_property": ["r²SCAN single point, 10 runs (26 atoms, spin-polarised): from 9 s (36 k-points) to 79 s (32 k-points) on 16 vCPUs, summing to 3.9 min.", "UppASD, classical Heisenberg Monte Carlo temperature scan with the model's ground state and spin waves (2 spins and 16 couplings per cell, supercells of some thousands of spins): 19 s on 16 vCPUs (AMD EPYC).", "Together these used 68 vCPU-minutes."]}}